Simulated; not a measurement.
{"formula": "Hf2Au2Al", "space_group": "Cmmm", "property": "plasma frequency and Fermi velocity", "method": {"name": "r²SCAN", "program": "The DFT code and BoltzTraP2 26.3.1", "known_error": "In our tests on 28 metals, its plasma frequencies missed the measured ones by 13% in the median and were mostly too high, most of all in the magnets Fe and FeSn, at 1.7 and 2.6 times the measured."}, "notes": ["BoltzTraP2 interpolated the bands from 2430 irreducible k-points. The sums over the Fermi surface are at 300 K, without spin–orbit coupling. The plasma frequency is Drude's, unscreened. All electrons are taken to have one mean free path λ, which isn't calculated. Correlations that make electrons heavier are left out."], "values": {"plasma_frequency_eV": 4.3, "rms_fermi_velocity_1e5_m_per_s": 4.75, "resistivity_times_mean_free_path_1e-16_ohm_m2": 13.6, "lowest_plasma_frequency_eV": 3.16, "highest_plasma_frequency_eV": 5.5, "resistivity_times_mean_free_path_along_best_axis_1e-16_ohm_m2": 9.02, "resistivity_times_mean_free_path_along_worst_axis_1e-16_ohm_m2": 23.0}, "structure": {"cell": {"a": 4.443, "b": 13.687, "c": 3.058}, "sites": [["Hf", "4i", 0, 0.1123, 0], ["Au", "4j", 0, 0.3094, 0.5], ["Al", "2c", 0.5, 0, 0.5]], "relaxed_in": "r²SCAN", "starting_structure": "a calculated one from the Alexandria database"}, "ground_state": {"method": "r²SCAN", "program": "dft", "energy_above_hull_meV_per_atom": 108, "magnetic_order": "none"}, "notes_on_the_results": {"notes": ["The plasma frequency is 5.50 eV along c, 3.91 along a and 3.16 along b, with a root mean square of 4.30. On their own k-mesh, these sums have 0.58 states per eV and atom at the Fermi level.", "The resistivity times λ is 9.02 × 10⁻¹⁶ Ω m² along c, 15.1 along a and 23.0 along b, with a harmonic mean of 13.6."]}, "run_times": {"this_property": ["r²SCAN single point with band energies, 5 runs (5 atoms, 432 k-points): from 24 s to 50 s (both of those: bands at 320 k-points) on 4 vCPUs (Intel Xeon), summing to 2.6 min.", "r²SCAN single point with band energies, 3 runs (5 atoms, 432 k-points): from 8 s to 17 s (both of those: bands at 1,215 k-points) on 16 vCPUs, summing to 35 s.", "BoltzTraP2, band interpolation and Boltzmann transport, 4 runs (5 atoms, 5 bands): from 7 s (149 irreducible k-points) to 41 s (2,430 irreducible k-points) on 4 vCPUs (AMD EPYC), summing to 65 s.", "Together these used 24 vCPU-minutes."]}}